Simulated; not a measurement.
{"formula": "Sr3ScCrO6", "space_group": "R-3c", "property": "Bader charges", "method": {"name": "r²SCAN+U (U = 1 eV on Cr), with Bader's analysis of the density", "program": "our DFT code", "known_error": "In our tests on over 100 crystals, our DFT code's and VASP's mean charges of an element differed by 0.01 e in the median, and by about 0.3 e at most, in perchlorates, where our DFT code's match a calculation with all the electrons."}, "notes": ["A Bader charge is not an oxidation state: in a salt it's usually smaller, and in an alloy it also counts how the atoms share the space.", "Our own script averages the atoms' charges, and gives any maximum of the density on a bond between two like atoms of a non-metal or metalloid to those atoms.", "The remaining notes are on the crystal's structure and ground state.", "In our tests on oxides, the gap in r²SCAN with a U missed measured ones by 0.5 eV on average, and was about as often too wide as too narrow.", "r²SCAN+U can choose the wrong magnetic order, or give one to a crystal that really has none."], "values": {"mean_charges_e": {"Sr": 1.58, "Sc": 2.0, "Cr": 1.77, "O": -1.42}, "mean_basin_volumes_Å3": {"Sr": 16.1, "Sc": 9.0, "Cr": 7.5, "O": 13.9}}, "structure": {"cell": {"a": 9.695, "c": 10.925}, "sites": [["Sr", "18e", 0.366, 0, 0.25], ["Sc", "6a", 0, 0, 0.25], ["Cr", "6b", 0, 0, 0], ["O", "36f", 0.0195, 0.1699, 0.3846]], "relaxed_in": "r²SCAN+U (U = 1 eV on Cr)", "starting_structure": "a calculated one from the Materials Cloud three-dimensional crystals database, as copied in the data set Massive Atomic Diversity"}, "ground_state": {"method": "r²SCAN+U", "program": "our DFT code", "energy_above_hull_meV_per_atom": 0, "magnetic_order": "antiferromagnetic"}, "run_times": {"this_property": ["Our DFT code, r²SCAN+U single point with Bader charges (22 atoms, 128 k-points, spin-polarised): 43 s on 16 vCPUs (AMD EPYC)."]}}